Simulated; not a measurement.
{"material": "A free film of polar orthorhombic (Pca2₁) HfO2 with (001) faces, 6 layers of cations thick, at -3% biaxial strain, bare", "series": ["A free film of polar orthorhombic (Pca2₁) HfO2 with (001) faces, 6 layers of cations thick, bare. What changes is the strain.", "A free film of HfO2 with faces that come from the fluorite cube's {100}, 6 layers of cations thick, at -3% biaxial strain, bare. What changes is the phase and its face.", "A free film of a compound in the phase polar orthorhombic (Pca2₁) with (001) faces, 6 layers of cations thick, at -3% biaxial strain, bare. What changes is the compound.", "A free film of polar orthorhombic (Pca2₁) HfO2 with (001) faces, 6 layers of cations thick, at -3% biaxial strain. What changes is what cancels the polarisation's bound charge."], "method": "Plane-wave PAW DFT in VASP 6.6.1, with static nuclei and a 600 eV cutoff, on a neutral periodic film of Hf12O24 with 14 Å of vacuum and a dipole correction. It was cut from the crystal's r²SCAN+rVV10 structure (indexed on a cell of 5.225, 5.015 and 5.038 Å at 90.0°, 90.0° and 90.0°), with a face of 4.864 × 5.068 Å at 90.0°. Energies are on a 2×2 k-mesh that is shifted off Γ. Levels are on a 2×2 one with Γ, which can miss a band's edge, and so are HSE06's energies, as differences from r²SCAN+rVV10's. One-shot HSE06 is HSE06's energy and levels on r²SCAN+rVV10's orbitals, without self-consistency. There is no vibrational energy, substrate or electrode. The learned potential PET-MAD, with an electrostatic term of ours, relaxed 309 arrangements of a face on 1 cut between the layers of cations, with the inside held, and then 39 whole films. It also relaxed 8 starts made from the forms that like films take at another thickness or strain, in a smaller cell or in a like compound. This film comes from such a start. With steps from PET-MAD, r²SCAN+rVV10 relaxed 7 structures, and this is the lowest. The others ended +0.01, +0.37, +0.42, +1.89, +3.11 and +3.11 eV from it. One that only DFT keeps may have little or no barrier against leaving its phase. No larger cell was searched, and no other phase unless this film or a like one fell into it. Every atom was free, with no symmetry. The other functionals' values are single points on that structure and on its crystal's. By our own marks, a film keeps its phase if at most a twentieth of its middle layers' bonds break, as few are new, and as vectors they lie within 0.35 Å of the crystal's on average. A bond that moves by over 1.2 Å counts as broken.", "known_errors": ["r²SCAN+rVV10's bare surface energies, as means over Wulff shapes, against 17 measured on oxides, nearly all by calorimetry on powders: 28% off on average (our mark is 25%), and 7 are too large in size; the changes between them are 79% off (mark 50%), and 37 of 49 go the right way. This missed our marks. The measurements disagree too: monoclinic ZrO2 has 3.45 J/m² by its heat of solution (Radha et al., 2009), and 1.93 by that of adsorbing water (Drazin and Castro, 2015).", "r²SCAN+rVV10's shifts of the outer atoms, against 18 from diffraction on TiO2, Al2O3, MgO and ZnO: 64% off on average (our mark is 40%), and 12 are too large in size; 16 of 18 have the right sign. This missed our marks.", "The crystals' ionisation energies in HSE06, one-shot or self-consistent, against 9 from photoemission on oxides and GaN: 7% off on average (our mark is 10%), and 3 are too large in size; the changes between them are 71% off (mark 50%), and 24 of 27 go the right way. This missed our marks.", "A search with twice the effort, from another seed, found a lower form, by over 0.02 J/m², in 0 of 40 bare films that keep their phase. The largest gain was 0.00 J/m², or 0% of their mean surface energy.", "The records give the forms so found, but a film with no such start may have missed as much.", "In PBEsol, Quantum ESPRESSO's energies for each area differ from VASP's by 1.1% on average, in 82 of our bare films.", "On average over the 348 of our bare HfO2 films that had both, one-shot HSE06 differs from self-consistent HSE06 by 0.3% in the energy for each area, +0.05 eV (+0.6%) in the ionisation energy and +0.13 eV (+2.5%) in the gap.", "Another code, our DFT code, with its own PAW files, puts the polar, antipolar and tetragonal crystals' r²SCAN+rVV10 energies over the monoclinic's within 2.1 meV per cation of VASP's, and within 3.5%."], "doubts": ["Some of these results are doubtful; see the notes after them."], "thickness_at_the_crystal's_density_nm": 1.54, "r²SCAN+rVV10_phase": "Of the 42 bonds that its middle has as cut, it has broken 8, and it has made 4 new. As vectors they lie 0.74 Å from the crystal's. The coordination there is 6.4. So it has left its phase, as it was cut. Of the compound's crystals that we calculated, each turned and strained to fit, the nearest to its middle is monoclinic (P2₁/c), with the atoms a root-mean-square 0.27 Å off, and the next is non-polar orthorhombic (Pbcn), at 0.30 Å. That is no close fit.", "energies": {"about": "The film's energy over that of its crystal under the same strain, for the area of its two faces, so it's their mean.", "excess_energy_J_per_m2": {"r²SCAN+rVV10": 1.752, "r²SCAN": 1.401, "PBEsol": 1.383, "LDA": 1.779, "one-shot HSE06": 1.215, "HSE06": 1.207, "spread_as_percent_of_the_main_value": 33}, "the_compound's_usual_phase": "monoclinic (P2₁/c)", "the_film's_energy_over_that_phase's_crystal_meV_per_cation": {"r²SCAN+rVV10": 595.3, "r²SCAN": 536.1, "PBEsol": 511.8, "LDA": 556.6, "one-shot HSE06": 487.4, "HSE06": 485.5}, "its_own_crystal's_part_of_that_meV_per_cation": {"r²SCAN+rVV10": 145.9, "r²SCAN": 176.8, "PBEsol": 157.1, "LDA": 100.3, "one-shot HSE06": 175.8, "HSE06": 176.0}}, "r²SCAN+rVV10_stress": {"about": "The film's stress beyond its crystal's, as the mean of its two faces. It's positive where a face would shrink, and x is along the cell's first axis.", "excess_stress_N_per_m": {"xx": 2.9, "yy": 10.09, "xy": 5.46}, "the_crystal's_own_GPa": {"xx": -16.14, "yy": -17.71, "xy": -0.03}}, "r²SCAN+rVV10_polarisation": {"the_crystal's_bound_charge_by_formal_charges": "0.95 e on each face of the cell (62 μC/cm²), positive on the bottom"}, "levels_eV": {"the_top's_vacuum_over_the_bottom's": {"r²SCAN+rVV10": 0.01, "r²SCAN": 0.01, "PBEsol": 0.01, "LDA": 0.01, "HSE06": 0.01}, "about_the_edges": "Against the vacuum beside each face. The film's own edges are its last filled and first empty levels, wherever in the film they lie.", "the_film's_own_edges": {"r²SCAN+rVV10": {"top": {"ionisation_energy": 7.74, "electron_affinity": 3.39}, "bottom": {"ionisation_energy": 7.74, "electron_affinity": 3.39}, "gap": 4.35}, "one-shot HSE06": {"top": {"ionisation_energy": 8.52, "electron_affinity": 2.94}, "bottom": {"ionisation_energy": 8.51, "electron_affinity": 2.94}, "gap": 5.58}, "HSE06": {"top": {"ionisation_energy": 8.47, "electron_affinity": 3.01}, "bottom": {"ionisation_energy": 8.47, "electron_affinity": 3.01}, "gap": 5.46}}}, "r²SCAN+rVV10_structure": {"about": "Coordinations are Hoppe's effective ones, with their weighted bond lengths. An anion's charge is Bader's, with its hydrogens'. A face's anions are those down to 1.2 Å under its outer layer of cations.", "space_group_within_0.05_A": "P-1", "its_cut_leaves_two_like_faces": false, "the_crystal": {"coordination": 6.8, "bond_A": 2.106, "bader_charge_e": 2.65, "anions": ["4 O on 3 cations at 2.08 Å, -1.32 e", "4 O on 4 cations at 2.14 Å, -1.33 e"]}, "layers_of_cations_from_the_top": {"coordination": [4.8, 6.1, 6.4, 6.4, 6.1, 4.8], "bond_A": [2.03, 2.084, 2.092, 2.092, 2.084, 2.03], "bader_charge_e": [2.58, 2.64, 2.64, 2.64, 2.64, 2.58]}, "spacings_between_them_A": [2.714, 2.703, 2.695, 2.703, 2.714], "their_changes_from_the_crystal's_percent": [5.5, 5.0, 4.7, 5.0, 5.5], "each_face's_anions_and_any_foreign_ones_inside": {"top": ["2 O on 2 cations at 2.00 Å, -1.27 e", "1 O on 3 cations at 2.04 Å, -1.28 e", "1 O on 4 cations at 2.21 Å, -1.34 e"], "bottom": ["2 O on 2 cations at 2.00 Å, -1.27 e", "1 O on 3 cations at 2.04 Å, -1.28 e", "1 O on 4 cations at 2.21 Å, -1.34 e"]}, "cell_A": [[4.864, 0.0, 0.0], [0.0, 5.068, 0.0], [0.0, 0.0, 29.6]], "fractional_positions": {"O": "0.9756 0.0622 0.7629; 0.4729 0.5989 0.7575; 0.9795 0.5491 0.7019; 0.5076 0.1374 0.6932; 0.0044 0.0648 0.6731; 0.5319 0.6593 0.6639; 0.0310 0.6071 0.6112; 0.4980 0.2128 0.5988; 0.9986 0.1290 0.5838; 0.4687 0.7334 0.5712; 0.9680 0.6862 0.5202; 0.4997 0.2925 0.5068; 0.0002 0.2081 0.4932; 0.5320 0.8144 0.4798; 0.0313 0.7672 0.4288; 0.5014 0.3716 0.4163; 0.0020 0.2879 0.4013; 0.4689 0.8935 0.3888; 0.9680 0.8413 0.3362; 0.4955 0.4358 0.3269; 0.9923 0.3631 0.3068; 0.5205 0.9515 0.2981; 0.0270 0.9017 0.2426; 0.5243 0.4384 0.2371", "Hf": "0.2282 0.3133 0.7330; 0.7315 0.8349 0.7240; 0.7828 0.3593 0.6436; 0.2851 0.9042 0.6301; 0.2125 0.4329 0.5525; 0.7130 0.9861 0.5385; 0.7870 0.5145 0.4615; 0.2875 0.0677 0.4475; 0.2149 0.5964 0.3699; 0.7172 0.1413 0.3565; 0.7685 0.6657 0.2760; 0.2717 0.1873 0.2670"}}, "notes_on_the_results": {"doubts": ["This film has left the phase that it was cut from, so its values are those of the lowest form that was found, and its energy for each area isn't that phase's surface energy. "]}, "run_times": ["a crystal's r²SCAN+rVV10 relaxation in VASP, with steps from PET-MAD, 7 runs (12 atoms): 264 to 521 s each on 8 vCPUs (AMD EPYC).", "a search of the faces with the learned potential PET-MAD, 2 runs (36 atoms): 393 to 671 s each on 16 vCPUs (AMD EPYC).", "a film's r²SCAN+rVV10 relaxation in VASP, with steps from PET-MAD, 14 runs (36 atoms): 410 to 3,210 s each on 16 vCPUs (AMD EPYC, Intel Xeon).", "relaxations with the learned potential PET-MAD (36 atoms): 83 s on 8 vCPUs (AMD EPYC).", "a film's single points in VASP, in r²SCAN+rVV10, r²SCAN, PBEsol and the LDA, with Bader's charges by critic2 (36 atoms): 397 s on 16 vCPUs (AMD EPYC).", "a film's one-shot HSE06 single point in VASP, after one in r²SCAN+rVV10 (36 atoms): 250 s on 16 vCPUs (AMD EPYC).", "a film's HSE06 single point in VASP, after one in r²SCAN+rVV10 (36 atoms): 1,356 s on 32 vCPUs (AMD EPYC).", "a crystal's single points in VASP, in r²SCAN+rVV10, r²SCAN, PBEsol and the LDA, with Bader's charges by critic2, 3 runs (12 atoms): 144 to 257 s each on 8 vCPUs (AMD EPYC).", "a crystal's one-shot HSE06 single point in VASP, after one in r²SCAN+rVV10, 4 runs (12 atoms): 109 to 135 s each on 8 vCPUs (AMD EPYC).", "a crystal's HSE06 single point in VASP, after one in r²SCAN+rVV10, 2 runs (12 atoms): 427 to 503 s each on 16 vCPUs (AMD EPYC, Intel Xeon).", "a crystal's HSE06 single point in VASP, after one in r²SCAN+rVV10, 2 runs (12 atoms): 583 to 599 s each on 32 vCPUs (AMD EPYC).", "a crystal's r²SCAN+rVV10 relaxation in VASP, with steps from PET-MAD, 3 runs (12 to 24 atoms): 415 to 482 s each on 16 vCPUs (AMD EPYC).", "a crystal's single points in VASP, in r²SCAN+rVV10, r²SCAN, PBEsol and the LDA, with Bader's charges by critic2 (12 atoms): 176 s on 16 vCPUs (AMD EPYC)."]}